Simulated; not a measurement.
{"property": "adsorption energy", "adsorbate": "HfCl4", "adsorbate_name": "hafnium tetrachloride", "adsorbate_formula": "Cl4Hf", "surface": "graphite(0001)", "series": ["Adsorption of the compounds MCl4 on graphite(0001), changing the central atom M", "Adsorption of HfCl4 on layered materials, changing the material"], "definition": "The energy of the slab with one adsorbate, less those of the relaxed clean slab and the free adsorbate, so that a negative one means binding. It has no zero-point, thermal or spin–orbit term.", "method": "Plane-wave PAW DFT, with a dipole correction and Gaussian smearing of 0.2 eV, extrapolated to none. r²SCAN+rVV10 relaxed the slabs at a cutoff of 570 eV with a shifted 3×3 mesh. rev-vdW-DF2 and RPBE-D3 are self-consistent single points on those structures, at 510 eV. D3 is the dftd3 library's, with zero damping for RPBE. The free adsorbate is in a box, at Γ with 0.01 eV of smearing. The DFT code's cutoffs are the middle of a smooth edge, and its single points have its search for lower electronic states. The slab's runs have no spin.", "slab": "The slab was cut from the bulk crystal, with 3 sheets. The lowest 2 are held. Its cell has 150 C, and one adsorbate on one side, which is 0.77 per nm².", "search": "The learned potential PET-MAD with D3 and another learned potential proposed poses from 208 starts and 48 further moves. DFT took a few steps in 4 trials, and went on to relax 3. The search was for the whole molecule, and didn't look for its reactions, whose products may lie much lower. Starts were put in contact, so a barrier may lie between the gas and a structure here.", "known_errors": "Against 9 measured energies of hydrocarbons, N₂ and CO on graphite or graphene, r²SCAN+rVV10 passed our check. It missed them by 0.01 eV on average (3% of their mean), and changes between like cases by 0.02 eV (7%). The other methods' errors in the energies were 6% in rev-vdW-DF2 and 6% in RPBE-D3. None of those adsorbates had Cl or Hf, so this case counts as unchecked. In 76 adsorptions of molecules on silicon and, less often, its oxide and nitride, mostly weak ones, the mean differences from our values corrected to CCSD(T) were 8% (0.05 eV) for r²SCAN+rVV10, 10% for rev-vdW-DF2, 12% for ωB97M-V, 15% for RPBE-D3 and 17% for HSE06-D3. In 70 random cases, two searches that were at least as thorough as this one differed by over 0.05 eV in five (by up to 1.2 eV, or about 50%), and in a sixth only one of them found a minimum with the molecule whole. So a lower structure is missed in a few per cent or more. In 25 cases, 1.3 to 2 times the area moved the energy by 0.02 eV on average (1%), and 0.19 at most. In 27 cases on nine crystalline faces, a slab half as thick again moved it by 0.01 eV on average (1%) and 0.08 at most, but on rutile TiO₂(110) the thickness moved it by up to 0.3 eV (12%).", "adsorption_energy_eV": {"r²SCAN+rVV10": -0.48, "rev-vdW-DF2": -0.44, "RPBE-D3": -0.45}, "agreement": "The 3 functionals agree on the sign. They span 0.04 eV, or 8% of r²SCAN+rVV10's value.", "in_r²SCAN+rVV10": {"geometry": {"about": "A bond here is a distance within 0.4 Å of the sum of two covalent radii, or 0.3 Å with H.", "binding": "No atom of it is within bonding distance of the surface, and it has no ordinary hydrogen bond.", "pair_that_comes_nearest_to_a_bond_ang": {"adsorbate Hf to surface C": 4.05}, "height_of_its_lowest_Cl_over_the_outermost_C_ang": 3.33, "its_most_changed_bonds_free_and_adsorbed_ang": {"Hf–Cl": [[2.3, 2.303], [2.3, 2.303], [2.3, 2.303], [2.3, 2.299]]}, "largest_move_in_the_slab_but_for_H_ang": {"C": 0.07}, "shortest_distance_to_its_periodic_images_ang": 8.48}, "parts_of_the_energy_eV": {"straining_the_slab": 0.0, "straining_the_adsorbate": 0.0, "joining_the_two_in_those_shapes": -0.48}, "rVV10's_term_within_the_whole_eV": -0.36, "bader_charges_e": {"net_on_the_adsorbate's_atoms": 0.0}, "dipole_of_the_free_adsorbate_debye": 0.01, "work_function_clean_and_covered_eV": [4.29, 4.37], "vibrations": {"about": "Harmonic and unscaled. The slab is fixed. Modes against the surface are rough, and those under 100 cm⁻¹ aren't listed.", "free_per_cm": [398, 396, 396, 383, 103, 103, 103, 103, 103], "adsorbed_per_cm": [397, 393, 392, 382, 113, 113, 109, 101, 100], "change_of_zero_point_energy_on_adsorption_eV": 0.01}, "structure": {"about": "In Å, from the slab's nearest atom, with z along the outward normal.", "cell_ang": [[12.274, 0.0, 0.0], [-6.137, 10.629, 0.0], [0.0, 0.0, 28.0]], "adsorbate": ["Hf 2.41 -1.40 4.06", "Cl 4.31 -0.32 3.35", "Cl 2.41 -1.40 6.36", "Cl 0.52 -0.29 3.35", "Cl 2.39 -3.59 3.35"], "nearest_atoms_of_the_slab": ["C 0.00 0.00 0.00", "C 2.45 -4.25 0.00", "C 4.91 0.00 0.00", "C 1.23 -3.54 0.00", "C 3.68 0.71 0.00", "C 1.23 0.71 0.00", "C 0.00 -1.42 0.00", "C 4.91 -1.42 0.00", "C 3.68 -3.54 0.00", "C 1.23 -2.13 0.01", "C 2.45 0.00 0.01", "C 3.68 -2.13 0.01", "C -1.23 0.71 0.01"]}}, "orbital_levels_from_the_vacuum_eV": {"about": "An empty level within 1.2 eV of the vacuum is left out.", "r²SCAN+rVV10": {"free_adsorbate": {"highest_filled": -8.66, "lowest_empty": -2.77}}}, "runs_below": "They are those on the slab with its adsorbate, and any that ran out of memory. The references' had like inputs, and are left out with their warnings. The first steps were stopped after six on purpose, which the DFT code can call a failure.", "run_times": ["relaxations with a learned potential, and not DFT (155 atoms): 16 s on one shared H100.", "search for poses with the learned potential PET-MAD-S 1.6.0 and D3 (155 atoms): 3,378 s on 16 vCPUs (AMD EPYC).", "r²SCAN+rVV10 first steps from several poses in the DFT code (155 atoms): 1,668 s on 8 vCPUs (AMD EPYC).", "r²SCAN+rVV10 relaxation, 3 runs (155 atoms): 185 to 2,040 s each on 8 vCPUs (AMD EPYC).", "r²SCAN+rVV10 forces at displaced structures, for vibrations, in the DFT code (155 atoms): 3,447 s on 8 vCPUs (AMD EPYC).", "r²SCAN+rVV10 single point, 3 runs (155 atoms): 277 to 481 s each on 8 vCPUs (AMD EPYC).", "rev-vdW-DF2 and RPBE single points (155 atoms): 245 s on 8 vCPUs (AMD EPYC)."]}